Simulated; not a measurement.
{"formula": "Na4Y3ScS8", "space_group": "R-3m", "property": "relaxed structure and formation energy", "method": {"name": "r²SCAN", "program": "dft", "known_error": "On compounds other than oxides and halides in our tests, it missed measured formation enthalpies by 0.06 eV per atom and volumes by 1.6% on average. Its competing phases and elements may have used any of our builds. Put on one zero, their energies agreed within 0.13 meV per atom in nine of ten, but about one magnetic run in fifty ended in another state."}, "notes": ["A learned potential took the relaxation's first steps, and DFT finished it. No distortion of lower symmetry was looked for, except any that an order of spins or orbitals brings, so the crystal may be unstable against one.", "The hull is built from a list of measured and predicted phases of these elements, in the same method. Most of those were relaxed by a learned potential and then loosely by DFT, which in a few left the potential's cell as it was.", "In our tests the cohesive energies of 22 transition metals missed by 0.4 eV per atom on average, and a compound carries its elements' errors in proportion.", "A label such as Na1 counts that element's sites, in the structure's order.", "Our list of phases has no other structure of this formula, so none was compared.", "The gap in r²SCAN is typically 20 to 30% too narrow, by our tests."], "caution": "Some of these results are doubtful; see the notes after them.", "structure": {"cell": {"a": 7.849, "c": 19.829}, "sites": [["Na", "3a", 0, 0, 0], ["Na", "9e", 0.5, 0, 0], ["Y", "9d", 0.5, 0, 0.5], ["Sc", "3b", 0, 0, 0.5], ["S", "6c", 0, 0, 0.2434], ["S", "18h", 0.1611, 0.8389, 0.5746]], "relaxed_in": "r²SCAN", "before_relaxation": {"source": "a calculated one from the Alexandria database", "space_group": "R-3m", "cell": {"a": 7.874, "c": 20.013}, "sites": [["Na", "3a", 0, 0, 0], ["Na", "9e", 0.5, 0, 0], ["Y", "9d", 0.5, 0, 0.5], ["Sc", "3b", 0, 0, 0.5], ["S", "6c", 0, 0, 0.243], ["S", "18h", 0.1611, 0.8389, 0.5742]]}}, "values": {"formation_energy_eV_per_atom": -2.105, "energy_above_hull_meV_per_atom": 9, "cohesive_energy_eV_per_atom": 4.88, "band_gap_eV": 2.44, "density_g_per_cm3": 3.11, "volume_Å3_per_atom": 22.04, "magnetic_order": "none", "dimensions_of_bonding": 3, "is_polar": false, "nearest_neighbours_Å": {"Sc–S": 2.64, "Y–S": 2.73, "Na–S": 2.88}, "neighbours": {"Na1": "6 S at 2.97 Å [NaS₆ octahedron, angles 86 to 94°]", "Na2": "6 S at 2.88 Å [NaS₆ octahedron, angles 82 to 98°]", "Y": "6 S (2 at 2.73 and 4 at 2.74 Å) [YS₆ octahedron, angles 84 to 96°]", "Sc": "6 S at 2.64 Å [ScS₆ octahedron]", "S1": "3 Y at 2.73 Å and 3 Na at 2.88 Å", "S2": "1 Sc at 2.64 Å, 2 Y at 2.74 Å and 3 Na (2 at 2.88 and 1 at 2.97 Å)"}, "shortest_distances_of_other_pairs_Å": {"Na–Na": 3.92, "Y–Y": 3.92, "Y–Sc": 3.92}, "lowest_mixture_of_other_formulas": [{"formula": "NaYS2", "space_group": "R-3m", "share_of_atoms": 0.75, "formation_energy_eV_per_atom": -2.146, "structure_is_from": "the Materials Project"}, {"formula": "NaScS2", "space_group": "R-3m", "share_of_atoms": 0.25, "formation_energy_eV_per_atom": -2.018, "structure_is_from": "the Materials Project"}], "energy_above_that_mixture_meV_per_atom": 9}, "notes_on_the_results": {"notes": ["Through its 6 S, Na1 shares edges with 6 Na and 6 Y, and corners with 6 Sc. Through its 6 S, Na2 shares edges with 6 Na, 4 Y and 2 Sc, and corners with 6 Y. Through its 6 S, Y shares edges with 6 Na, 4 Y and 2 Sc, and corners with 6 Na. Through its 6 S, Sc shares edges with 6 Na and 6 Y, and corners with 6 Na.", "The formation energy is relative to bcc Na, hcp Y (ferromagnetic in r²SCAN, unlike the real metal; the moments lower that metal by about 40 meV per Y atom), hcp Sc (ferromagnetic in r²SCAN, unlike the real metal; the moments lower that metal by about 40 meV per Sc atom) and orthorhombic S₈.", "No moments survive from a start with parallel spins.", "Whether the band gap is direct is left open, since the calculated cell is nearly 4 copies of a smaller one, whose bands it folds together."]}, "run_times": {"relaxation_and_ground_state": ["The learned potential PET-MAD, first guess at the structure, which DFT may not use (16 atoms): 10 s on 4 vCPUs (AMD EPYC).", "r²SCAN single point, 2 runs (16 atoms): 7 s (3×3×3 k-mesh, spin-polarised) and 7 s (5×5×5 k-mesh) on 4 vCPUs (AMD EPYC).", "r²SCAN relaxation (16 atoms, 3×3×3 k-mesh, 4 steps): 17 s on 4 vCPUs (Intel Xeon).", "r²SCAN single point with band energies (16 atoms, 3×3×3 k-mesh, bands at 39 k-points): 7 s on 16 vCPUs (Intel Xeon).", "r²SCAN single point with band energies (16 atoms, 3×3×3 k-mesh, bands at 3 k-points): 3 s on 4 vCPUs (AMD EPYC).", "Together these used 4.8 vCPU-minutes."]}}